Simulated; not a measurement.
{"formula": "BaAuSbTe3", "space_group": "P2_1/m", "property": "Bader charges", "method": {"name": "r²SCAN+rVV10, with Bader's analysis of the density", "program": "our DFT code", "known_error": "In our tests on over 100 crystals, our DFT code's and VASP's mean charges of an element differed by 0.01 e in the median, and by about 0.3 e at most, in perchlorates, where our DFT code's match a calculation with all the electrons."}, "notes": ["Sites are numbered by element in the order of the structure's list, and are given only where an element's atoms differ by 0.05 e or more.", "A Bader charge is not an oxidation state: in a salt it's usually smaller, and in an alloy it also counts how the atoms share the space.", "Our own script averages the atoms' charges, and gives any maximum of the density on a bond between two like atoms of a non-metal or metalloid to those atoms.", "The values leave out spin–orbit coupling.", "The remaining notes are on the crystal's structure and ground state.", "The ground state's two gaps alone don't show whether spin–orbit coupling has inverted the bands.", "Without spin–orbit coupling, a narrow gap in r²SCAN+rVV10 of a compound of Sb, Te, Hg or Tl can be too wide as well as too narrow.", "With spin–orbit coupling a gap in r²SCAN+rVV10 is usually too narrow, unless the bands are inverted, so it needn't be nearer the real one than the gap without."], "values": {"mean_charges_e": {"Ba": 1.38, "Au": -0.29, "Sb": 0.74, "Te": -0.61}, "charges_of_unlike_sites_e": {"Te1": -0.69, "Te2": -0.7, "Te3": -0.44}, "mean_basin_volumes_Å3": {"Ba": 28.2, "Au": 23.6, "Sb": 24.5, "Te": 40.4}}, "structure": {"cell": {"a": 9.136, "b": 4.484, "c": 9.882, "beta": 102.77}, "sites": [["Ba", "2e", 0.177, 0.25, 0.2611], ["Au", "2e", 0.0686, 0.25, 0.5811], ["Sb", "2e", 0.6643, 0.25, 0.1428], ["Te", "2e", 0.114, 0.25, 0.8793], ["Te", "2e", 0.5605, 0.25, 0.8323], ["Te", "2e", 0.7489, 0.25, 0.4644]], "relaxed_in": "r²SCAN+rVV10", "starting_structure": "a calculated one from the Alexandria database"}, "ground_state": {"method": "r²SCAN+rVV10", "program": "our DFT code", "energy_above_hull_meV_per_atom": 65, "magnetic_order": "none"}, "run_times": {"this_property": ["Our DFT code, r²SCAN+rVV10 single point with Bader charges (12 atoms, 100 k-points): 17 s on 16 vCPUs (AMD EPYC)."]}}